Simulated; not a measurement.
{"formula": "Ba2MnTaO6", "space_group": "C2/c", "property": "electric field gradients and quadrupole couplings", "method": {"name": "r²SCAN+U (U = 1.7 eV on Mn)", "program": "dft", "known_error": "In our tests on 74 crystals, none a known magnet or with a U, 83 quadrupole couplings lay typically 10% from the measured ones, but small ones can be far off, and in four salts with nearly degenerate d orbitals Fe's Mössbauer splittings were mostly 1.6 to 3 times too large."}, "notes": ["The gradients are for atoms at rest. Vzz is the tensor's principal value of largest size. A coupling is the size of eQVzz/h, for the isotope's tabulated quadrupole moment Q (Stone, IAEA, INDC(NDS)-0833, 2021). A site's number counts its element's sites in the structure's order.", "Spin–orbit coupling is left out, which can move the gradients at and beside Ta. In our tests it moved some heavy elements' by next to nothing, and Bi's in Bi₂Se₃ by over half.", "The gradients are those of the magnetic state, whose order, uneven filling of the orbitals or slight distortion can give a site a gradient or an asymmetry that the structure's symmetry forbids. Where it makes a site's atoms differ, the largest is given. An NQR line leaves out the hyperfine field of that order, which would split it.", "The remaining notes are on the crystal's structure and ground state.", "In our tests on oxides, the gap in r²SCAN with a U missed measured ones by 0.5 eV on average, and was about as often too wide as too narrow.", "r²SCAN+U can choose the wrong magnetic order, or give one to a crystal that really has none."], "caution": "Some of these results are doubtful; see the notes after them.", "values": {"sites": {"Ba": {"Vzz_1e21_V_per_m2": 2.98, "asymmetry": 0.94, "isotope": "137Ba", "quadrupole_coupling_size_MHz": 17.0, "highest_NQR_line_MHz": 9.68}, "Mn": {"Vzz_1e21_V_per_m2": -3.82, "asymmetry": 0.38, "Vzz_axis": "at 87° to its shortest bond (to O)", "isotope": "55Mn", "quadrupole_coupling_size_MHz": 30.5, "highest_NQR_line_MHz": 8.91}, "Ta": {"Vzz_1e21_V_per_m2": 6.24, "asymmetry": 0.3, "isotope": "181Ta", "quadrupole_coupling_size_MHz": 478, "highest_NQR_line_MHz": 101}, "O1": {"Vzz_1e21_V_per_m2": 1.62, "asymmetry": 0.06, "isotope": "17O", "quadrupole_coupling_size_MHz": 1.0, "highest_NQR_line_MHz": 0.301}, "O2": {"Vzz_1e21_V_per_m2": 6.05, "asymmetry": 0.1, "isotope": "17O", "quadrupole_coupling_size_MHz": 3.74, "highest_NQR_line_MHz": 1.12}, "O3": {"Vzz_1e21_V_per_m2": 5.58, "asymmetry": 0.1, "isotope": "17O", "quadrupole_coupling_size_MHz": 3.45, "highest_NQR_line_MHz": 1.03}}}, "structure": {"cell": {"a": 9.826, "b": 5.825, "c": 9.851, "beta": 107.7}, "sites": [["Ba", "8f", 0.1249, 0.2402, 0.6254], ["Mn", "4c", 0.25, 0.25, 0], ["Ta", "4e", 0, 0.2641, 0.25], ["O", "8f", 0.1187, 0.0352, 0.3702], ["O", "8f", 0.1259, 0.4798, 0.8723], ["O", "8f", 0.1262, 0.2676, 0.1236]], "relaxed_in": "r²SCAN+U (U = 1.7 eV on Mn)", "starting_structure": "a calculated one from the Alexandria database"}, "ground_state": {"method": "r²SCAN+U", "program": "dft", "energy_above_hull_meV_per_atom": 4, "magnetic_order": "antiferromagnetic"}, "notes_on_the_results": {"notes": ["By Löwdin's projections, Mn's d orbitals hold 5.01 electrons, and dxy + dx²−y² − (dxz + dyz)/2 − dz² is −0.40, with z along the axis of Vzz. These counts move charge from anions to cations, so they compare only between sites with like neighbours, and to about 0.03 electron. A positive imbalance makes Vzz more positive, but uneven p orbitals, which aren't counted, often outweigh it.", "Where the asymmetry is near 1, Vzz's sign and axis say little.", "The remaining notes are on the crystal's structure and ground state.", "The electrons with a U may settle in several states, and this is the lowest that a search found in this cell."]}, "run_times": {"this_property": ["r²SCAN+U single point with electric field gradients (40 atoms, 96 k-points, spin-polarised): 85 s on 16 vCPUs (AMD EPYC).", "r²SCAN+U single point (40 atoms, 96 k-points, spin-polarised): 1.9 min on 16 vCPUs (AMD EPYC).", "Together these used 53 vCPU-minutes."]}}